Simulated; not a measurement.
{"property": "migration barrier, by several methods", "host": "AlN", "host_structure": "wurtzite", "defect": "interstitial Ga", "charge": 1, "unpaired_electrons": 0, "definition": "The highest point of the lowest path that was found on which the guest can travel without end in at least one direction, counted from the defect's lowest form (a form is a relaxed local minimum), at a fixed charge and spin. As for diffusion in equilibrium, the path needn't pass through that form, though a guest that starts there has to get out of it first. The guest may take a host atom's site while that atom stays beside it (within 3.3 Å for the lowest form, unless the path has a lower one, and about 4.7 Å on the way, or 0.3 Å more in the larger cell). It leaves out the energy to form the defect, and any trapping at others. That path is r²SCAN's, for travel within the (0 0 1) plane. A rough first look in r²SCAN tried the charges +3 and +1. This one was taken as the lowest of those over part of the gap. It needn't be the stable one at a given Fermi level.", "in_every_method": "The structures are r²SCAN's, in fixed supercells on the host's r²SCAN lattice, and the other methods' values are at those. A method shares the doubts of those that it builds on. There is no zero-point, thermal or spin–orbit term, and the two functionals have no added dispersion term. The values are for supercells with no spin polarisation, and a state with opposite moments on two parts of the defect can be lower. A charged cell has a uniform background, and no correction, which would nearly cancel in a barrier.", "check_against_measurements": "Only the two functionals were set against measurements of anything like this defect. The search can miss a lower form or path, which no later method would mend, and a measured barrier can include trapping or be along a harder direction.", "methods": [{"method": "r²SCAN", "program": "dft", "how": "Plane-wave PAW DFT, on the host's r²SCAN lattice, with the supercell fixed and all atoms free. Forms were relaxed from many starts and joined by climbing-image elastic bands, in r²SCAN at 420 eV, in 96 sites with one mean-value k-point. The search then went on from its low forms and hops in 300 sites with the Γ point. In all it took 72 relaxations and 48 bands in r²SCAN. r²SCAN's barrier is from single points on the deciding structures, at 520 eV with one mean-value k-point. Those runs were made earlier, and aren't among the times below.", "known_error": "It missed 10 loosely measured barriers of interstitials, most in nitrides, by 0.43 eV on average (at worst 1.15 too low).", "barrier_eV": 0.33}, {"method": "HSE06", "program": "dft", "how": "r²SCAN's value, plus the change from r²SCAN to HSE06 in self-consistent single points, in 96 sites at 520 eV with one mean-value k-point.", "known_error": "With its own structures it did about as well as r²SCAN on those.", "barrier_eV": 0.33}, {"method": "RPA+ on r²SCAN's orbitals", "program": "dft", "how": "r²SCAN's value, plus the change from r²SCAN to exact exchange with random-phase correlation and a local short-range correction, evaluated once on r²SCAN's orbitals. That is for the whole cell of 96 sites at 500 eV, without the cores' correlation, at the one k-point (½, ½, 0).", "known_error": "It wasn't checked on this sort of defect, and was no nearer than r²SCAN to other guests' measured barriers. Another k-point moved its change by up to 0.24 eV in a test with a small gap, and by 0.03 or less in four others.", "barrier_eV": 0.4, "each_run_with_its_scf": ["8.4 minutes on 32 vCPUs, with 18 GiB", "8.4 minutes on 32 vCPUs, with 18 GiB"]}, {"method": "RPA+ on HSE06's orbitals", "program": "dft", "how": "HSE06's value, plus the change from HSE06 to exact exchange with random-phase correlation and a local short-range correction, evaluated once on HSE06's orbitals. That is for the whole cell of 96 sites at 500 eV, without the cores' correlation, at the one k-point (½, ½, 0).", "known_error": "It wasn't checked on this sort of defect, and was no nearer than r²SCAN to other guests' measured barriers. Other k-points moved its change by up to 0.05 eV in five hops in Si and Ge.", "barrier_eV": 0.4, "each_run_with_its_scf": ["10.6 minutes on 32 vCPUs, with 25 GiB", "10.8 minutes on 32 vCPUs, with 25 GiB"]}, {"method": "CCSD(T) embedded in RPA+", "program": "dft", "how": "The value in RPA+ on HSE06's orbitals, plus the change when coupled cluster with singles, doubles and perturbative triples replaces it for 60 electrons on and around 1 Ga, 6 N and 4 Al, in the same cell and at the same k-point. It keeps about 8 to 11 virtual natural orbitals for each occupied one, with an MP2 correction for more. The rest of the crystal stays in RPA+.", "known_error": "It wasn't checked on this sort of defect, and was no nearer than r²SCAN to other guests' measured barriers. A larger region or more virtual orbitals moved it by up to 0.03 eV in five simple closed-shell hops.", "barrier_eV": 0.38, "each_run_with_its_scf_and_rpa": ["31.6 minutes on 32 vCPUs, with 42 GiB", "39.3 minutes on 32 vCPUs, with 42 GiB"]}], "warnings_in_those_runs": {"correlation_precision": "With these settings, the correlated method runs partly below double precision."}, "structures": {"about": "r²SCAN's places in the smaller cell, in Å, of the atoms near the change, at the minimum and then at the saddle, where like atoms are paired by nearness. The saddle needn't lie beside the minimum, so the arrows needn't show a single hop, and an atom's periodic image may be nearer to the guest than the place that is shown. A star marks CCSD(T)'s region.", "unit_cell_ang": [[3.107, 0.0, 0.0], [-1.553, 2.69, 0.0], [0.0, 0.0, 4.978]], "supercell_ang": [[0.0, 0.0, 9.957], [0.0, 10.762, 0.0], [-9.32, 5.381, 0.0]], "atoms": ["Ga* 0.00 0.00 0.00 → 0.18 -0.47 -0.02", "N* 0.46 -2.03 0.75 → 0.46 -2.02 1.16", "Al* 0.49 -2.10 -1.29 → 0.51 -2.03 -1.85", "N* 0.53 -3.91 -1.76 → 0.52 -3.88 -1.81", "Al* 0.51 -3.89 1.31 → 0.51 -3.88 1.36", "N* -1.09 -1.36 -2.02 → -1.19 -1.29 -2.11", "N* 2.09 -1.21 -1.78 → 2.19 -1.19 -1.92", "N* -0.99 0.57 1.50 → -1.00 0.51 1.19", "Al* -1.15 -1.35 1.63 → -1.20 -1.30 1.72", "Al* 2.11 -1.21 1.35 → 2.15 -1.23 1.48", "N* 1.99 0.62 0.75 → 2.02 0.57 0.76", "Al -0.96 0.55 -2.02 → -0.97 0.56 -1.87", "N 0.59 -2.14 -4.26 → 0.57 -2.11 -4.18", "Al 0.60 1.67 1.63 → 0.53 1.58 1.48", "Al 2.07 0.63 -1.29 → 2.06 0.59 -1.27", "N 0.63 1.62 -2.02 → 0.59 1.60 -1.93", "Al 0.58 -2.15 3.85 → 0.57 -2.13 3.83", "Al 0.53 -3.91 -3.65 → 0.53 -3.96 -3.72", "Al 2.11 -1.22 -3.67 → 2.19 -1.17 -3.79", "Al -1.06 -1.32 -3.88 → -1.13 -1.26 -3.98", "N 0.52 -3.90 3.20 → 0.52 -3.92 3.27", "N 2.08 -1.20 3.22 → 2.13 -1.19 3.34", "N -1.06 -1.30 3.47 → -1.09 -1.24 3.56", "N -2.59 -2.10 0.74 → -2.59 -2.09 0.75", "Al -2.58 -2.11 -1.21 → -2.60 -2.10 -1.20", "Al -1.03 -4.79 -1.17 → -1.03 -4.76 -1.17", "Al 2.10 -4.77 -1.17 → 2.08 -4.75 -1.17", "N -1.04 -4.78 0.72 → -1.02 -4.77 0.73", "Al 3.64 -2.10 -1.17 → 3.64 -2.10 -1.19", "N 3.62 -2.09 0.73 → 3.62 -2.09 0.73", "N 2.08 -4.75 0.72 → 2.06 -4.75 0.73"]}, "run_times": ["r²SCAN single point, in the DFT code, 2 runs (97 atoms): 6 to 7 s each on 16 vCPUs (AMD EPYC).", "HSE06 single point, in the DFT code, 2 runs (97 atoms): 31 to 34 s each on 16 vCPUs (AMD EPYC).", "RPA+ single point on r²SCAN's orbitals, in the DFT code, 2 runs (97 atoms): 504 to 507 s each on 32 vCPUs (AMD EPYC).", "RPA+ single point on HSE06's orbitals, in the DFT code, 2 runs (97 atoms): 636 to 648 s each on 32 vCPUs (AMD EPYC).", "CCSD(T) within RPA+ single point on HSE06's orbitals, in the DFT code, 2 runs (97 atoms): 1,901 to 2,362 s each on 32 vCPUs (AMD EPYC)."]}